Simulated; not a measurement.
{"property": "migration barrier of a dopant or an impurity", "host": "HfSiO4", "host_structure": "zircon-type", "guest": "Co", "defect": "interstitial Co", "charge": 1, "unpaired_electrons": 2, "choice_of_charge": "A rough first look in r²SCAN tried the charges +3, +2, +1 and 0. This one was taken as the lowest of those over part of the gap. It needn't be the stable one at a given Fermi level.", "definition": "The highest point of the lowest path that was found on which the guest can travel without end in at least one direction, counted from the defect's lowest form (a form is a relaxed local minimum), at a fixed charge and spin. As for diffusion in equilibrium, the path needn't pass through that form, though a guest that starts there has to get out of it first. The guest may take a host atom's site while that atom stays beside it (within 3.3 Å for the lowest form, unless the path has a lower one, and about 4.7 Å on the way, or 0.3 Å more in the larger cell). It leaves out the energy to form the defect, and any trapping at others.", "method": "Plane-wave PAW DFT in our DFT code, on the host's r²SCAN lattice, with the supercell fixed and all atoms free. Forms were relaxed from many starts and joined by climbing-image elastic bands, in r²SCAN at 420 eV, in 96 sites with one mean-value k-point. The search then went on from its low forms and hops in 324 sites with the Γ point. In all it took 69 relaxations and 32 bands in r²SCAN. r²SCAN's barrier is from single points on the deciding structures, at 520 eV with one mean-value k-point. HSE06's adds to each of those the change from r²SCAN to HSE06 in the 96-site cell, where both relaxed the forms and the bands. HSE06 had no search of its own. The number of unpaired electrons was held, and a path on which it changes could be lower. A charged cell has a uniform background, and no correction, which would nearly cancel in a barrier. There is no zero-point, thermal, spin–orbit or added dispersion term.", "known_errors": "Against measured barriers of interstitials, r²SCAN missed 13 in covalent semiconductors, mostly silicon, by 0.11 eV on average (at worst 0.75 too low); 5 of H, Li and He in TiO₂, SnO₂ and In₂O₃ by 0.42 eV on average (at worst 1.15 too low); and 10 loosely measured ones, most in nitrides, by 0.43 eV on average (at worst 1.15 too low). HSE06 did about as well. None was of a halogen or in HfO₂, ZrO₂ or Al₂O₃, and a measured barrier can include trapping or be along a harder direction. The search can miss a lower form or path. A second one, with other random starts and twice the effort, moved 3 of 97 barriers by over 0.1 eV. VASP, on the same structures, came within 0.02 eV of 18 r²SCAN barriers of closed-shell defects in hosts with a gap, on average, and 0.11 at worst.", "doubts": ["Some of these results are doubtful; see the notes after them."], "migration_barrier_eV": {"r2SCAN": 0.64, "HSE06": 0.6}, "r2SCAN_barrier_is_for_travel": "along [0 0 1]", "directions": {"about": "These are r²SCAN's as relaxed, and those by extent count from form A. Directions and planes are in the conventional cell, and stand for their equivalents, which together may span more dimensions than one path does. All but the lowest had a lighter search, and so are upper bounds.", "r2SCAN_barriers_by_extent_of_travel_eV": {"along [0 0 1]": 0.64, "in all three dimensions": 2.34}}, "path": {"about": "Structures and energies here are r²SCAN's as relaxed, before the final single points, and energies count from form A. A letter stands for all of a form's copies by symmetry, and a hop may be taken either way. Up to five of the lowest forms are listed, with those on the path. Other atoms than those named may lie well off their sites.", "forms": {"A": {"r2SCAN_energy_eV": 0.0, "is": "Co between the sites. Nearest to the guest are 4 O at 1.97 to 2.10 Å and 2 O at 2.31 to 2.32 Å."}, "B": {"r2SCAN_energy_eV": 2.31, "is": "Co between the sites. Nearest to the guest are 6 O at 1.97 to 2.17 Å and 2 Si at 2.11 Å."}}, "hops": [{"hop": 1, "between": ["A", "A"], "largest_moves": "Co by 1.5 Å", "r2SCAN_energies_along_it_eV": [0.0, 0.18, 0.64, 0.21, 0.0], "is_the_highest": true, "its_moments_or_occupations_change_on_the_way": true}], "a_sequence_of_hops_that_repeats": [1], "at_the_highest_saddle": "Nearest to the guest are 4 O at 1.97 to 2.04 Å and 1 Si at 2.44 Å."}, "r2SCAN_as_relaxed_by_sites_in_the_supercell_eV": {"96": 0.65, "324": 0.65, "96, for the larger cell's form and saddle": 0.65}, "structures": {"about": "The cells are the host's r²SCAN ones. The atoms are those within 4.5 Å of the guest, in Å from it, as r²SCAN relaxed them. The saddle needn't lie beside the lowest form.", "space_group": "I4_1/amd (141)", "conventional_cell_ang": [[6.582, 0.0, 0.0], [0.0, 6.582, 0.0], [0.0, 0.0, 5.971]], "supercell_ang": [[-9.872, 9.872, 8.957], [9.872, -9.872, 8.957], [9.872, 9.872, -8.957]], "lowest_form": ["Co 0.00 0.00 0.00", "O -1.91 -0.39 -0.30", "O 1.90 -0.39 0.32", "O 0.42 1.70 -1.16", "O -0.42 1.69 1.17", "O 0.42 -1.51 -1.70", "O -0.42 -1.51 1.71", "Si 1.75 -1.65 -0.74", "Si -1.75 -1.65 0.76", "Hf -1.74 1.79 -0.78", "Hf 1.74 1.79 0.79", "O -1.66 0.50 -2.63", "O 1.66 0.50 2.65", "Hf -1.69 -1.60 -2.25", "Hf 1.69 -1.60 2.27", "Si 1.66 1.71 -2.23", "Si -1.66 1.71 2.25", "O -1.69 -2.82 -0.34", "O 1.69 -2.82 0.36", "O 2.86 1.75 -1.15", "O -2.87 1.75 1.16", "O 1.66 0.48 -3.29", "O -1.67 0.48 3.30", "O 2.89 -1.66 -1.87", "O -2.89 -1.66 1.88", "O -1.65 3.81 -0.33", "O 1.65 3.81 0.34", "O -1.67 2.93 -2.66", "O 1.67 2.93 2.67", "O -3.77 1.73 -1.16", "O 3.76 1.73 1.18", "Hf 1.66 -1.58 -3.75", "Hf -1.67 -1.58 3.76", "Si -1.65 1.70 -3.73", "O -0.43 -1.58 -4.11", "Si 1.65 1.70 3.74", "O 0.43 -1.58 4.13", "O -3.75 -1.60 -1.84", "O 3.74 -1.60 1.85"], "highest_saddle": ["Co 0.00 0.00 0.00", "O -1.87 -0.41 -0.45", "O 0.41 1.87 0.45", "O 0.43 -1.70 1.03", "O 1.71 -0.43 -1.03", "Si 1.72 -1.72 0.00", "O -1.65 0.47 1.87", "O -0.47 1.65 -1.87", "Hf -1.80 1.80 0.00", "Si -1.72 -1.66 -1.51", "Si 1.66 1.73 1.51", "Hf -1.75 -1.67 1.52", "Hf 1.67 1.75 -1.52", "O 1.61 0.46 2.53", "O -0.46 -1.60 -2.53", "O -1.70 -2.84 -0.40", "O 2.84 1.70 0.40", "O 1.67 -2.87 -1.11", "O 2.87 -1.67 1.11", "O -0.47 -1.61 3.38", "O 1.61 0.47 -3.38", "Hf 1.63 -1.62 3.01", "Hf 1.62 -1.63 -3.01", "Si -1.68 1.68 2.97", "Si -1.67 1.68 -2.98", "O -1.73 2.91 1.91", "O -2.91 1.74 -1.91", "O -3.81 1.69 0.42", "O -1.69 3.81 -0.42", "O -2.91 -1.66 -2.60", "O 1.67 2.91 2.60", "O -3.78 -1.64 1.09", "O 1.64 3.78 -1.09", "O -0.45 1.69 4.04", "O -1.69 0.46 -4.04", "O -1.69 -3.70 1.92"]}, "notes_on_the_results": {"doubts": ["By the program's test, r²SCAN's top is a crossing of two electronic states, and not a smooth saddle."]}, "warnings_in_any_run_including_those_set_aside": {"cutoff_below_recommended": "The cutoff of 420 eV is below the recommended 500 eV.", "changed_orbitals": "An atom's p, d or f electrons moved to other orbitals or atoms between two SCF runs.", "changed_spin": "The magnetic moment of an atom or the cell changed by 0.5 Bohr magnetons between two SCF runs.", "neb_electronic_states": "The barrier may be based on energies from two different electronic states.", "band_order_not_read": "Two electronic states cross at the path's highest point."}, "run_times": ["a first look at one charge, with several r²SCAN relaxations side by side, in our DFT code (97 atoms): 647 s on 16 vCPUs (AMD EPYC).", "a stretch of the search, which is many r²SCAN relaxations and elastic bands, in our DFT code, 2 runs (97 atoms): 3,850 to 6,412 s each on 16 vCPUs (AMD EPYC).", "r²SCAN single point, in our DFT code, 4 runs (97 atoms): 17 to 31 s each on 16 vCPUs (AMD EPYC).", "a stretch of the search, which is many r²SCAN relaxations and elastic bands, in our DFT code (325 atoms): 3,733 s on 32 vCPUs (AMD EPYC).", "r²SCAN single point, at the higher cutoff and on the finer mesh, in our DFT code, 2 runs (325 atoms): 278 to 751 s each on 16 vCPUs (AMD EPYC).", "relaxations in r²SCAN and then in HSE06, in our DFT code (97 atoms): 257 s on 16 vCPUs (AMD EPYC).", "elastic bands in r²SCAN and then in HSE06, with their ends' relaxations, in our DFT code (97 atoms): 2,707 s on 16 vCPUs (AMD EPYC).", "HSE06 single point, in our DFT code (97 atoms): 205 s on 16 vCPUs (AMD EPYC)."]}